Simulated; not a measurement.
{"formula": "BaYAgSe3", "space_group": "Cmcm", "property": "point defect", "of": {"defect": "Se vacancy", "site": ["Se", "8f", 0, 0.3629, 0.0494]}, "method": {"name": "DD-RSH-CAM supercell at one k-point, with the atoms held where r²SCAN+rVV10 left them after a search in PBEsol, and corrected for its size", "program": "VASP 6.6.1, with our DFT code for the band gap and the permittivities, and pydefect 0.10.1 for the correction", "known_error": "Seven anion vacancies' levels were 0.2 eV from measured ones on average."}, "notes": ["Charges from +2 to 0 were calculated, in a supercell of 48 atoms whose images lie 9.5 Å apart. There, at one mean-value k-point, away from Γ, VASP relaxed seven defect structures with PBEsol, and then, with r²SCAN+rVV10, the best at each charge that the defect held. A relaxation stops, often at its first step in the second functional, once it is predicted to gain under 4 meV more in the first or 8 meV in the second, and that gain is counted. One that runs out of steps may have up to 50 meV left. The size correction (after Kumagai and Oba) uses a static permittivity of 12.8 to 16.5 by axis. Of two sites it is on the one that is lowest at a charge of +2, by 0.33 eV in PBEsol. Its other charges were started only there, and on another site its levels may differ.", "The remaining notes are on the crystal's structure and ground state.", "r²SCAN+rVV10 puts Cu's and Ag's filled d levels too high, so such a compound's gap is typically 0.6 to 1.1 eV too narrow, and can close."], "caution": "Some of these results are doubtful; see the notes after them.", "values": {"host_band_gap_eV": 2.39, "stable_charges": [2, 1, 0], "further_charges_may_be_stable": true, "transition_levels": [{"charges": "+2/+1", "above_valence_band_eV": 1.11, "below_conduction_band_eV": 1.27}, {"charges": "+1/0", "above_valence_band_eV": 1.5, "below_conduction_band_eV": 0.89}]}, "structure": {"cell": {"a": 4.253, "b": 14.098, "c": 10.678}, "sites": [["Ag", "4c", 0, 0.4682, 0.25], ["Ba", "4c", 0, 0.7503, 0.25], ["Y", "4a", 0, 0, 0], ["Se", "4c", 0, 0.0787, 0.25], ["Se", "8f", 0, 0.3629, 0.0494]], "relaxed_in": "r²SCAN+rVV10", "starting_structure": "a measured one from the Crystallography Open Database"}, "ground_state": {"method": "r²SCAN+rVV10", "program": "our DFT code", "energy_above_hull_meV_per_atom": 0, "magnetic_order": "none"}, "notes_on_the_results": {"notes": ["VASP then ran DD-RSH-CAM on three of the defect's structures and on the perfect cell, with the atoms held. Those are the states that were stable in r²SCAN or might become so, and the hybrid hasn't tested any other charge. The valence-band top is the perfect cell's highest level, moved by r²SCAN's step from its k-point to the true top, and the gap of 2.4 eV is DD-RSH-CAM's by our DFT code. DD-RSH-CAM's share of exact exchange falls from 100% at short range to 15% at long range, which is the inverse of the crystal's electronic permittivity, and is half way between at 0.4 Å.", "As the Fermi level rises through the gap, the defect's charge goes from +2 to +1, then 0. (+2/+1) lies 1.11 eV above the valence-band top and 1.27 eV below the conduction-band bottom. (+1/0) lies 1.50 eV above the valence-band top and 0.89 eV below the conduction-band bottom. No negative state was found to be stable in the gap.", "Counting from the valence-band top, the study from r²SCAN+rVV10's energies, in HSE06's gap of 2.1 eV, has (+2/+1) at 0.67 eV; (+1/0) at 1.03 eV. That puts (+2/+1) 1.41 eV and (+1/0) 1.04 eV below HSE06's conduction-band bottom.", "At a charge of +2, its nearest Ag (at first 2.61 Å away) moves about 0.3 Å outwards, and its 2 nearest Y (at first 2.92 Å away) move about 0.35 Å outwards. At a charge of +1, with one unpaired electron and 63% of the atoms' spin on one Ag and two Y, its nearest Ag (at first 2.61 Å away) moves about 0.45 Å inwards, and its 2 nearest Y (at first 2.92 Å away) move about 0.2 Å outwards. At a charge of 0, its nearest Ag (at first 2.61 Å away) moves about 0.85 Å inwards, and its 2 nearest Y (at first 2.92 Å away) move about 0.05 Å outwards.", "No run was made at a negative charge, since the search stops where PBEsol shows no level of the defect's own for more electrons, so such a state isn't ruled out."]}, "run_times": {"this_property": ["Our DFT code, r²SCAN DFPT permittivity and Born charges with their ground state (12 atoms, 81 k-points, further k-points of its own for the field's response): 58 s on 16 vCPUs (AMD EPYC).", "Our DFT code, RPA@r²SCAN dielectric matrix at one q-point with its ground state (12 atoms, 3 k-points, 1,335 empty bands, 150 eV screening cutoff): 35 s on 16 vCPUs (AMD EPYC).", "Our DFT code, DD-RSH-CAM single point (12 atoms, 48 k-points): 3.0 min on 16 vCPUs (AMD EPYC).", "Our DFT code, r²SCAN single point, 2 runs (12 atoms): 15 s (48 k-points) and 25 s (144 k-points) on 4 vCPUs (AMD EPYC).", "Our DFT code, r²SCAN single point with band energies (12 atoms, 48 k-points, bands at 52 k-points): 10 s on 16 vCPUs (AMD EPYC).", "Our DFT code, r²SCAN single point with band energies, 2 runs (12 atoms): 11 s (48 k-points, bands at 8 k-points) and 13 s (81 k-points, bands at 4 k-points) on 4 vCPUs (AMD EPYC).", "Our DFT code, HSE06 single point (12 atoms, 48 k-points): 1.8 min on 16 vCPUs (AMD EPYC).", "Our DFT code, r²SCAN DFPT Γ-point phonons, permittivity and Born charges with their ground state (12 atoms, 81 k-points, further k-points of its own for the field's response): 76 s on 16 vCPUs (AMD EPYC).", "pydefect, finite-size charge corrections, 9 runs: 2 to 3 s each on 4 vCPUs, summing to 19 s.", "Its runs, timed or not, include those on the perfect crystal, and the semilocal search for the defect's structures."]}}